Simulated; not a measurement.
{"formula": "Sc2ZnAl3", "space_group": "P6_3/mmc", "property": "electric field gradients and quadrupole couplings", "method": {"name": "r²SCAN", "program": "dft", "known_error": "In our tests on 74 crystals, none a known magnet or with a U, 83 quadrupole couplings lay typically 10% from the measured ones, but small ones can be far off, and in four salts with nearly degenerate d orbitals Fe's Mössbauer splittings were mostly 1.6 to 3 times too large."}, "notes": ["The gradients are for atoms at rest. Vzz is the tensor's principal value of largest size. A coupling is the size of eQVzz/h, for the isotope's tabulated quadrupole moment Q (Stone, IAEA, INDC(NDS)-0833, 2021).", "The gradients are those of the magnetic state, whose order, uneven filling of the orbitals or slight distortion can give a site a gradient or an asymmetry that the structure's symmetry forbids. Where it makes a site's atoms differ, the largest is given. An NQR line leaves out the hyperfine field of that order, which would split it."], "caution": "Some of these results are doubtful; see the notes after them.", "structure": {"cell": {"a": 5.351, "c": 8.513}, "sites": [["Sc", "4f", "1/3", "2/3", 0.0691], ["Zn", "2a", 0, 0, 0], ["Al", "6h", 0.8297, 0.6594, 0.25]], "relaxed_in": "r²SCAN", "starting_structure": "a calculated one from the Alexandria database"}, "values": {"sites": {"Sc": {"Vzz_1e21_V_per_m2": -0.63, "asymmetry": 0.0, "isotope": "45Sc", "quadrupole_coupling_size_MHz": 3.33, "highest_NQR_line_MHz": 0.713}, "Zn": {"Vzz_1e21_V_per_m2": 1.91, "asymmetry": 0.0, "isotope": "67Zn", "quadrupole_coupling_size_MHz": 5.64, "highest_NQR_line_MHz": 1.69}, "Al": {"Vzz_1e21_V_per_m2": 0.74, "asymmetry": 0.98, "isotope": "27Al", "quadrupole_coupling_size_MHz": 2.61, "highest_NQR_line_MHz": 0.694}}}, "ground_state": {"method": "r²SCAN", "program": "dft", "energy_above_hull_meV_per_atom": 17, "magnetic_order": "ferromagnetic", "kind_of_order_is_decided_in_this_method": false}, "notes_on_the_results": {"notes": ["By Löwdin's projections, Al's p orbital along the axis of Vzz holds 0.75 electrons, and the two across it 0.98 each on average. These counts move charge from anions to cations, so they compare only between sites with like neighbours, and to about 0.03 electron. In our tests such counts followed large changes of a gradient, but not always those of about 10%.", "At Sc and Zn, a coarser mesh of k-points may change the gradient by up to a quarter, or by 0.04 × 10²¹ V/m² where it is small.", "Where the asymmetry is near 1, Vzz's sign and axis say little.", "The remaining notes are on the crystal's structure and ground state.", "Another structure of this formula, one built by analogy with a form of Zr₂ZnAl₃, in space group R-3m, lies 15 meV per atom below the crystal.", "The magnetic order is undecided, since the lowest states are too close to rank with confidence. DFT often gives a metal weak moments that the real one lacks, so this one's may not be real."]}, "run_times": {"this_property": ["r²SCAN single point with electric field gradients, 2 runs (12 atoms, spin-polarised): 18 s (486 k-points) and 22 s (1,152 k-points) on 16 vCPUs (AMD EPYC).", "r²SCAN single point (12 atoms, 486 k-points, spin-polarised): 16 s on 16 vCPUs (AMD EPYC).", "Together these used 15 vCPU-minutes."]}}